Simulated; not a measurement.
{"formula": "MnSc2NpO8", "space_group": "Cmmm", "property": "effective masses", "method": {"name": "r²SCAN without spin–orbit coupling or phonons, as the bare bands' conductivity masses, averaged over each edge's carriers at 300 K", "program": "The DFT code and BoltzTraP2 26.3.1"}, "notes": ["A carrier's mass is the harmonic mean over directions.", "The distance to the next band is the least at one k-point, among the states within 0.1 eV of the edge.", "The masses are averaged over magnetic domains.", "The moments are held in their order, which a real crystal may have lost at 300 K. Another order, even of nearly the same energy, can halve or double a heavy mass.", "In reality an actinide's 5f bands are much changed by spin–orbit coupling and by correlation, which are left out, so the figures for any edge that is made of them are only a rough guide.", "The remaining notes are on the crystal's structure and ground state.", "A partly filled 5f shell has several states in r²SCAN, and a calculation can end in one that is up to 0.1 eV per atom above the lowest, with another gap and another ranking of the magnetic orders.", "The ground state's moments on neptunium are the spins alone, without the orbital moments that spin–orbit coupling brings. The real moments on neptunium, and their order, may be quite different, or they may vanish.", "r²SCAN puts the filled 5f levels of neptunium too high and the empty ones too low, so the real gap may be much wider than r²SCAN's, as it was by 1.5 to 2 eV in our tests of three dioxides.", "r²SCAN can choose the wrong magnetic order, or give one to a crystal that really has none."], "caution": "Some of these results are doubtful; see the notes after them.", "values": {"electron_mass_mₑ": 2.4, "electron_masses_by_direction_mₑ": {"along c": 1.3, "along a": 3.4, "along b": 4.6}, "electron_density_of_states_mass_mₑ": 2.4, "effective_density_of_conduction_states_at_300_K_per_cm3": 9.3e+19, "distance_to_the_next_conduction_band_of_its_spin_eV": 0.0, "hole_mass_mₑ": 23, "hole_masses_by_direction_mₑ": {"along b": 18, "along a": 23, "along c": 32}, "hole_density_of_states_mass_mₑ": 13, "effective_density_of_valence_states_at_300_K_per_cm3": 1.2e+21, "distance_to_the_next_valence_band_of_its_spin_eV": 0.04}, "structure": {"cell": {"a": 6.586, "b": 6.815, "c": 6.303}, "sites": [["Mn", "2a", 0, 0, 0], ["Sc", "4l", 0, 0.5, 0.2322], ["Np", "2d", 0, 0, 0.5], ["O", "4g", 0.2864, 0, 0], ["O", "4h", 0.3035, 0, 0.5], ["O", "8n", 0, 0.1851, 0.2336]], "relaxed_in": "r²SCAN", "starting_structure": "a calculated one from the Alexandria database"}, "ground_state": {"method": "r²SCAN", "program": "dft", "energy_above_hull_meV_per_atom": 60, "magnetic_order": "antiferromagnetic"}, "notes_on_the_results": {"notes": ["The gap of these bands, 1.53 eV, is well under HSE06's, 2.62, so their edges may be other states than the real ones, or have other shapes.", "The magnetic cell is twice as large as the crystal's primitive cell. That folds the bands, so the next band can be the same one, brought from another wavevector."], "on_the_method": {"known_error": "We have no test on magnets or on bands as narrow as its holes', whose masses depend strongly on the functional, and whose real carriers often hop as small polarons."}}, "run_times": {"this_property": ["r²SCAN single point with band energies, 6 runs (24 atoms, 128 k-points, spin-polarised): from 30 s (bands at 1 k-point) to 2.4 min (bands at 320 k-points) on 16 vCPUs, summing to 7.4 min.", "BoltzTraP2, band interpolation and Boltzmann transport (24 atoms, 18 bands, 489 irreducible k-points): 9 s on 4 vCPUs (Intel Xeon).", "Together these used 2.0 vCPU-hours."]}}